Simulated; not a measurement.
{"formula": "Ba3P2", "space_group": "Ia-3", "property": "surface energy and band edges", "of": {"face": "(1 1 0)", "terminations": ["P, with 2 Ba at 0.20 Å beneath it as cut", "Ba2P, with Ba at 0.35 Å beneath it as cut"]}, "method": {"name": "r²SCAN+rVV10 on a slab, with HSE06 for the band edges that are marked so", "program": "dft", "known_error": "In our tests on ten faces, ionisation energies were on average 0.4 eV off in HSE06 and 0.8 in r²SCAN, and up to 1.1 and 1.7 too low (MgO), and seven faces' affinities 0.3 and 0.4 eV off on average, and up to 0.9 and 1.2; the surface energy is untested."}, "notes": ["The band edges are the crystal's own, and leave out the face's states in the gap, which either side may hold.", "The cut breaks 7.6 Ba–P (3.22 to 3.23 Å) bonds per nm², for the two new faces together.", "The slab's two sides differ, so its energy and stress are their means, and any pair of numbers is in the order of the terminations.", "The slab is bare and stoichiometric. A learned potential (PET-OMat) chose its cut and starting positions, from which r²SCAN+rVV10 relaxed it, with its middle held. A reconstruction may have been missed.", "The remaining notes are on the crystal's structure and ground state.", "The gap in r²SCAN+rVV10 is typically 20 to 30% too narrow, by our tests."], "caution": "The crystal's structure or ground state is in some doubt; see the notes after the results.", "structure": {"cell": {"a": 14.978}, "sites": [["Ba", "48e", 0.0951, 0.1402, 0.6324], ["P", "8a", 0, 0, 0], ["P", "24d", 0.2913, 0, 0.25]], "relaxed_in": "r²SCAN+rVV10", "starting_structure": "a guess, made by putting other elements into another crystal's structure, and relaxing or resizing it with learned potentials", "slab": {"atoms": 80, "thickness_A": 21.2, "surface_cell": {"a": 12.97, "b": 12.97, "gamma": 109.5}}}, "values": {"mean_surface_energy_J_per_m2": 0.57, "ionisation_energy_eV": [3.08, 3.11], "electron_affinity_eV": [1.88, 1.91], "ionisation_energy_hse06_eV": [3.3, 3.32], "electron_affinity_hse06_eV": [1.66, 1.68], "filled_surface_states_above_valence_top_eV": 0.31, "mean_tensile_surface_stress_averaged_over_directions_N_per_m": 0.3, "outer_atoms_move_out_from_slab_middle_A": [{"P": -0.57}, {"Ba": -0.1, "P": -0.37}]}, "ground_state": {"method": "r²SCAN+rVV10", "program": "dft", "energy_above_hull_meV_per_atom": 65, "magnetic_order": "none"}, "notes_on_the_results": {"notes": ["The remaining notes are on the crystal's structure and ground state.", "The crystal lies 65 meV per atom above another structure of this formula, one from the Materials Project in space group I-42d."]}, "run_times": {"this_property": ["The learned potential PET-OMat, first guess at the structure, which DFT may not use (40 atoms): 10 s on 4 vCPUs (AMD EPYC).", "The learned potential PET-OMat, screening and relaxations of candidate slabs, 5 runs: from 9 s (at most 128 atoms) to 4.9 min (at most 128 atoms, 7 faces) on 16 vCPUs, summing to 12 min.", "r²SCAN+rVV10 relaxation in a fixed cell, 6 runs (cell with vacuum): from 76 s (80 atoms, 4 k-points, 5 steps) to 23 min (160 atoms, 1 k-point, 14 steps) on 16 vCPUs, summing to 37 min.", "r²SCAN+rVV10 relaxation in a fixed cell, 2 runs (cell with vacuum): 12 min (240 atoms, 2 k-points, 5 steps) and 15 min (160 atoms, 4 k-points, 6 steps) on 32 vCPUs (Intel Xeon).", "r²SCAN+rVV10 single point, 13 runs: from 19 s (40 atoms, 12 k-points) to 5.5 min (40 atoms, 189 k-points) on 16 vCPUs, summing to 23 min.", "r²SCAN+rVV10 single point, 6 runs (cell with vacuum): from 3.3 min (240 atoms, 1 k-point) to 39 min (240 atoms, 9 k-points) on 32 vCPUs (Intel Xeon), summing to 75 min.", "r²SCAN+rVV10 single point (40 atoms, 8 k-points): 67 s on 4 vCPUs (Intel Xeon).", "r²SCAN+rVV10 single point with band energies, 4 runs: from 7 s (40 atoms, 2×2×2 k-mesh, bands at 1 k-point) to 8.7 min (80 atoms, 9 k-points, bands at 14 k-points, cell with vacuum) on 16 vCPUs, summing to 17 min.", "r²SCAN+rVV10 single point with band energies (240 atoms, 4 k-points, bands at 8 k-points, cell with vacuum): 33 min on 32 vCPUs (Intel Xeon).", "HSE06 single point (40 atoms, 2×2×2 k-mesh): 34 s on 32 vCPUs (Intel Xeon).", "HSE06 single point, 3 runs (cell with vacuum): from 2.9 min (40 atoms, 4 k-points) to 6.7 min (120 atoms, 1 k-point) on 16 vCPUs, summing to 15 min.", "Together these used 100 vCPU-hours.", "These runs were for 4 cuts of its faces together."]}}